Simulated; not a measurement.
{"formula": "Ta2PtSe4S2", "space_group": "C2/m", "property": "one free layer's structure and bands, and the energy to peel it off the crystal", "method": {"name": "r²SCAN+rVV10", "program": "dft", "known_error": "In our tests its exfoliation energies lay within the wide scatter of measurements for three crystals and 35% under the one measurement for a fourth, and of gapless layers only graphene has been compared, whose work function it put 0.3 eV too low."}, "notes": ["The layer's values leave out spin–orbit coupling.", "The shortest contact between the crystal's layers is S–S.", "The layer was relaxed with about 14 Å of vacuum between its images, keeping its symmetry, and wasn't tested for distortions or unstable vibrations. Its cell is converged to about 0.3% by its stress, with any steps made between relaxations in fixed cells.", "The space group and the ground state are the bulk crystal's, as are the sizes of the errors in the later notes, though their warnings about the method hold for the layer too."], "caution": "Some of these results are doubtful; see the notes after them.", "structure": {"free_layer": {"layer_group_in_its_standard_setting": "c2/m11", "cell": {"a": 3.343, "b": 9.537, "gamma": 100.09}, "columns": ["element", "x", "y", "height_Å"], "atoms": [["Pt", 0.0, 0.0, 0.0], ["Ta", 0.3528, 0.7056, -0.411], ["Ta", 0.6472, 0.2944, 0.411], ["Se", 0.106, 0.2119, -1.443], ["Se", 0.7581, 0.5162, -1.372], ["Se", 0.2419, 0.4838, 1.372], ["Se", 0.8941, 0.7881, 1.443], ["S", 0.9186, 0.8373, -1.757], ["S", 0.0814, 0.1627, 1.757]], "relaxed_in": "r²SCAN+rVV10"}, "bulk_crystal": {"cell": {"a": 12.41, "b": 3.339, "c": 10.179, "beta": 115.07}, "sites": [["Pt", "2a", 0, 0, 0], ["Ta", "4i", 0.3242, 0, 0.7145], ["Se", "4i", 0.0021, 0, 0.2427], ["Se", "4i", 0.3391, 0, 0.4536], ["S", "4i", 0.2065, 0, 0.1249]], "relaxed_in": "r²SCAN+rVV10", "starting_structure": "a calculated one from the Open Quantum Materials Database"}}, "values": {"exfoliation_energy_meV_per_Å2": 23.0, "exfoliation_energy_meV_per_atom": 80, "layer_band_gap_eV": 0.0, "layer_states_at_fermi_level_per_eV_per_atom": 0.14, "layer_band_overlap_eV": 0.63, "layer_work_function_eV": 5.33, "layer_magnetic_order": "none", "layer_thickness_between_outermost_nuclei_Å": 3.51, "layer_strain_when_freed_percent": {"least": -0.2, "greatest": 0.1}, "layer_spacing_in_the_crystal_Å": 6.08, "shortest_contact_between_layers_Å": 3.57}, "ground_state": {"method": "r²SCAN+rVV10", "program": "dft", "energy_above_hull_meV_per_atom": 13, "magnetic_order": "none"}, "notes_on_the_results": {"notes": ["The layer's bands overlap only slightly, and the method makes gaps too narrow, so the real layer may have one."]}, "run_times": {"this_property": ["r²SCAN+rVV10 single point, 14 runs (9 atoms): from 12 s (102 k-points, cell with vacuum) to 44 s (1,122 k-points) on 16 vCPUs (AMD EPYC), summing to 7.0 min.", "r²SCAN+rVV10 relaxation in a fixed cell, 4 runs (9 atoms, 102 k-points, cell with vacuum): from 20 s (4 steps) to 24 s (5 steps) on 16 vCPUs (AMD EPYC), summing to 90 s.", "r²SCAN+rVV10 single point with band energies, 3 runs (9 atoms, 102 k-points, cell with vacuum): from 14 s (bands at 30 k-points) to 21 s (bands at 114 k-points) on 16 vCPUs (AMD EPYC), summing to 52 s.", "Together these used 2.5 vCPU-hours."]}}